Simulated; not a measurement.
{"formula": "Ca3NiMnO6", "space_group": "R-3c", "property": "infrared spectrum", "method": {"name": "r²SCAN+U (U = 2.4 eV on Ni and 1.7 eV on Mn), from the harmonic vibrations at Γ and the Born charges, with those charges from Berry phases, and with the electronic permittivity in HSE06", "program": "dft", "known_error": "In our tests of r²SCAN on 200 measured infrared and Raman lines of 41 crystals, half of the frequencies were within 1.6% and nine in ten within 7%, soft ones worst, but no intensity was compared with a measurement; none of those tests was on a magnet."}, "notes": ["In our tests HSE06's electronic permittivity was 5% below the measured one in MnO, and 7 to 25% below PBEsol+U's in four oxides.", "By symmetry, the optical modes are 4A1g + 10Eg, seen in Raman spectra alone; 6A2u + 11Eu, seen in infrared spectra alone; and 5A1u + 6A2g, seen in neither.", "The lines are at their harmonic, transverse frequencies. Stability away from Γ wasn't calculated. Intensities are areas, averaged over directions and for a mole of the formula as it's written. A relative one has the largest as 100, and is null where symmetry forbids the line. Brackets give the direction of the field that is absorbed. Only the main shares of the kinetic energy are given. A line with no motion named may still stretch bonds.", "The remaining notes are on the crystal's structure and ground state.", "In our tests on oxides, the gap in r²SCAN with a U missed measured ones by 0.5 eV on average, and was about as often too wide as too narrow.", "r²SCAN+U can choose the wrong magnetic order, or give one to a crystal that really has none."], "caution": "The crystal's structure or ground state is in some doubt; see the notes after the results.", "structure": {"cell": {"a": 9.104, "c": 10.544}, "sites": [["Ca", "18e", 0.362, 0, 0.25], ["Ni", "6a", 0, 0, 0.25], ["Mn", "6b", 0, 0, 0], ["O", "36f", 0.0302, 0.1799, 0.3916]], "relaxed_in": "r²SCAN+U (U = 2.4 eV on Ni and 1.7 eV on Mn)", "starting_structure": "a calculated one from the Materials Project"}, "values": {"infrared_active_lines": 17, "strongest_line_cm-1": 281, "its_intensity_km_per_mol": 1535, "total_intensity_km_per_mol": 8578, "highest_polar_longitudinal_frequency_cm-1": 690, "lines": [{"frequency_cm-1": 133, "symmetry": "Eg", "relative_intensity": null, "raman_active": true, "kinetic_energy": "Ni 76%"}, {"frequency_cm-1": 156, "symmetry": "A2u (∥ c)", "relative_intensity": 0, "raman_active": false, "kinetic_energy": "Ca 60%, Ni 16%"}, {"frequency_cm-1": 168, "symmetry": "Eu (⊥ c)", "relative_intensity": 0, "raman_active": false, "kinetic_energy": "Ni 62%, Ca 29%"}, {"frequency_cm-1": 171, "symmetry": "A2g", "relative_intensity": null, "raman_active": false, "kinetic_energy": "Ca 73%, O 15%"}, {"frequency_cm-1": 172, "symmetry": "A1g", "relative_intensity": null, "raman_active": true, "kinetic_energy": "Ca 99%"}, {"frequency_cm-1": 172, "symmetry": "Eu (⊥ c)", "relative_intensity": 6, "raman_active": false, "kinetic_energy": "Ca 69%"}, {"frequency_cm-1": 194, "symmetry": "A2u (∥ c)", "relative_intensity": 0, "raman_active": false, "kinetic_energy": "Ca 58%, Ni 27%"}, {"frequency_cm-1": 194, "symmetry": "Eg", "relative_intensity": null, "raman_active": true, "kinetic_energy": "Ca 93%"}, {"frequency_cm-1": 207, "symmetry": "Eu (⊥ c)", "relative_intensity": 0, "raman_active": false, "kinetic_energy": "Mn 41%, O 33%, Ca 25%", "motion": "shifts MnO₆ groups"}, {"frequency_cm-1": 217, "symmetry": "A2g", "relative_intensity": null, "raman_active": false, "kinetic_energy": "O 69%, Ca 28%", "motion": "turns MnO₆ groups"}, {"frequency_cm-1": 218, "symmetry": "A1u", "relative_intensity": null, "raman_active": false, "kinetic_energy": "Ca 64%, Mn 20%, O 16%"}, {"frequency_cm-1": 231, "symmetry": "Eg", "relative_intensity": null, "raman_active": true, "kinetic_energy": "O 64%, Ca 36%", "motion": "turns MnO₆ groups"}, {"frequency_cm-1": 234, "symmetry": "A2g", "relative_intensity": null, "raman_active": false, "kinetic_energy": "Ni 65%, Ca 18%, O 17%"}, {"frequency_cm-1": 246, "symmetry": "Eu (⊥ c)", "relative_intensity": 63, "raman_active": false, "kinetic_energy": "Ca 58%, O 27%, Mn 15%"}, {"frequency_cm-1": 252, "symmetry": "Eg", "relative_intensity": null, "raman_active": true, "kinetic_energy": "O 75%", "motion": "turns MnO₆ groups"}, {"frequency_cm-1": 257, "symmetry": "Eg", "relative_intensity": null, "raman_active": true, "kinetic_energy": "Ca 62%, O 38%"}, {"frequency_cm-1": 259, "symmetry": "A1g", "relative_intensity": null, "raman_active": true, "kinetic_energy": "O 100%", "motion": "turns MnO₆ groups"}, {"frequency_cm-1": 281, "symmetry": "Eu (⊥ c)", "relative_intensity": 100, "raman_active": false, "kinetic_energy": "Ca 68%, O 29%"}, {"frequency_cm-1": 282, "symmetry": "A2u (∥ c)", "relative_intensity": 75, "raman_active": false, "kinetic_energy": "O 53%, Ca 29%, Ni 17%"}, {"frequency_cm-1": 291, "symmetry": "A2u (∥ c)", "relative_intensity": 43, "raman_active": false, "kinetic_energy": "O 67%"}, {"frequency_cm-1": 293, "symmetry": "A1u", "relative_intensity": null, "raman_active": false, "kinetic_energy": "O 37%, Ca 34%, Mn 30%", "motion": "shifts MnO₆ groups"}, {"frequency_cm-1": 296, "symmetry": "Eg", "relative_intensity": null, "raman_active": true, "kinetic_energy": "Ca 83%"}, {"frequency_cm-1": 305, "symmetry": "A2g", "relative_intensity": null, "raman_active": false, "kinetic_energy": "Ca 79%, Ni 18%"}, {"frequency_cm-1": 330, "symmetry": "Eu (⊥ c)", "relative_intensity": 0, "raman_active": false, "kinetic_energy": "O 96%", "motion": "bends MnO₆ groups"}, {"frequency_cm-1": 333, "symmetry": "A1u", "relative_intensity": null, "raman_active": false, "kinetic_energy": "O 89%", "motion": "bends MnO₆ groups"}, {"frequency_cm-1": 374, "symmetry": "Eu (⊥ c)", "relative_intensity": 0, "raman_active": false, "kinetic_energy": "O 97%", "motion": "bends MnO₆ groups"}, {"frequency_cm-1": 405, "symmetry": "A2g", "relative_intensity": null, "raman_active": false, "kinetic_energy": "O 97%", "motion": "bends MnO₆ groups"}, {"frequency_cm-1": 410, "symmetry": "Eg", "relative_intensity": null, "raman_active": true, "kinetic_energy": "O 100%", "motion": "bends MnO₆ groups"}, {"frequency_cm-1": 422, "symmetry": "Eu (⊥ c)", "relative_intensity": 9, "raman_active": false, "kinetic_energy": "O 68%, Mn 27%", "motion": "bends MnO₆ groups"}, {"frequency_cm-1": 429, "symmetry": "A2u (∥ c)", "relative_intensity": 20, "raman_active": false, "kinetic_energy": "O 53%, Mn 40%", "motion": "bends MnO₆ groups"}, {"frequency_cm-1": 441, "symmetry": "Eg", "relative_intensity": null, "raman_active": true, "kinetic_energy": "O 99%", "motion": "bends MnO₆ groups"}, {"frequency_cm-1": 454, "symmetry": "Eu (⊥ c)", "relative_intensity": 49, "raman_active": false, "kinetic_energy": "O 68%, Mn 30%", "motion": "bends MnO₆ groups"}, {"frequency_cm-1": 501, "symmetry": "A1g", "relative_intensity": null, "raman_active": true, "kinetic_energy": "O 100%", "motion": "bends MnO₆ groups"}, {"frequency_cm-1": 508, "symmetry": "Eu (⊥ c)", "relative_intensity": 44, "raman_active": false, "kinetic_energy": "O 73%, Mn 27%", "motion": "stretches Mn–O antisymmetrically"}, {"frequency_cm-1": 527, "symmetry": "A2u (∥ c)", "relative_intensity": 80, "raman_active": false, "kinetic_energy": "O 70%, Mn 26%", "motion": "stretches Mn–O antisymmetrically"}, {"frequency_cm-1": 529, "symmetry": "A1u", "relative_intensity": null, "raman_active": false, "kinetic_energy": "O 82%, Mn 17%", "motion": "bends MnO₆ groups"}, {"frequency_cm-1": 543, "symmetry": "Eg", "relative_intensity": null, "raman_active": true, "kinetic_energy": "O 100%", "motion": "stretches Mn–O antisymmetrically"}, {"frequency_cm-1": 572, "symmetry": "Eu (⊥ c)", "relative_intensity": 66, "raman_active": false, "kinetic_energy": "O 74%, Mn 22%", "motion": "stretches Mn–O antisymmetrically"}, {"frequency_cm-1": 574, "symmetry": "A1u", "relative_intensity": null, "raman_active": false, "kinetic_energy": "O 76%, Mn 24%", "motion": "stretches Mn–O antisymmetrically"}, {"frequency_cm-1": 578, "symmetry": "Eg", "relative_intensity": null, "raman_active": true, "kinetic_energy": "O 99%", "motion": "stretches Mn–O antisymmetrically"}, {"frequency_cm-1": 661, "symmetry": "A2g", "relative_intensity": null, "raman_active": false, "kinetic_energy": "O 99%", "motion": "stretches Mn–O symmetrically"}, {"frequency_cm-1": 670, "symmetry": "A1g", "relative_intensity": null, "raman_active": true, "kinetic_energy": "O 100%", "motion": "stretches Mn–O symmetrically"}]}, "ground_state": {"method": "r²SCAN+U", "program": "dft", "energy_above_hull_meV_per_atom": 2, "magnetic_order": "ferrimagnetic", "kind_of_order_is_decided_in_this_method": false}, "notes_on_the_results": {"notes": ["The Born charges, as means over directions and each element's atoms, are 2.58 for Ca, 1.96 for Ni, 3.79 for Mn and −2.25 for O.", "The remaining notes are on the crystal's structure and ground state.", "The magnetic order is undecided, since the lowest states are too close to rank with confidence.", "The gap depends on the order: in r²SCAN+U and on the same k-points, another state, with opposed spins and no net moment, has a gap that is 0.09 eV wider."]}, "run_times": {"this_property": ["r²SCAN+U finite-difference Γ-point phonons with their ground state (22 atoms, 54 k-points, spin-polarised): 7.7 min on 16 vCPUs (AMD EPYC).", "r²SCAN+U single point with Berry-phase polarisation (22 atoms, 4×4×4 k-mesh, spin-polarised): 80 s on 4 vCPUs (AMD EPYC).", "r²SCAN+U single point with Berry-phase polarisation, 12 runs (22 atoms, 4×4×4 k-mesh, spin-polarised): 57 s to 1.9 min each on 16 vCPUs (AMD EPYC), summing to 17 min.", "HSE06 single point (22 atoms, 3×3×3 k-mesh, spin-polarised): 40 s on 16 vCPUs (AMD EPYC).", "HSE06 DFPT permittivity and Born charges with their ground state (22 atoms, 3×3×3 k-mesh, 4×4×4 k-mesh for the field's response in a reduced basis, 2×2×2 k-mesh for the exact exchange in that response, spin-polarised): 56 min on 32 vCPUs (AMD EPYC).", "Together these used 37 vCPU-hours."]}}